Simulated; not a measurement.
{"formula": "Ba2PdPtO6", "space_group": "P-3m1", "property": "infrared spectrum", "method": {"name": "r²SCAN, from the harmonic vibrations at Γ and the Born charges", "program": "dft", "known_error": "In our tests of r²SCAN on 200 measured infrared and Raman lines of 41 crystals, half of the frequencies were within 1.6% and nine in ten within 7%, soft ones worst, but no intensity was compared with a measurement."}, "notes": ["By symmetry, the optical modes are 3A1g + 4Eg, seen in Raman spectra alone; 4A2u + 5Eu, seen in infrared spectra alone; and A1u + A2g, seen in neither.", "Only a few kinds of bond are examined in naming a mode's motion, so it may also stretch others.", "The lines are at their harmonic, transverse frequencies, and a negative one is imaginary. Stability away from Γ wasn't calculated. Intensities are areas, averaged over directions and for a mole of the formula as it's written. A relative one has the largest as 100, and is null where symmetry forbids the line. Brackets give the direction of the field that is absorbed. Only the main shares of the kinetic energy are given.", "The values leave out spin–orbit coupling.", "The remaining notes are on the crystal's structure and ground state.", "In our tests on compounds of Rh, Ir, Pd, Pt or Au with oxygen or a halogen, the gap in r²SCAN was typically 30 to 50% narrower than HSE06's, which may itself be too wide."], "structure": {"cell": {"a": 5.691, "c": 5.366}, "sites": [["Ba", "2d", "1/3", "2/3", 0.2423], ["Pd", "1a", 0, 0, 0], ["Pt", "1b", 0, 0, 0.5], ["O", "6i", 0.1537, 0.8463, 0.7517]], "relaxed_in": "r²SCAN", "starting_structure": "a calculated one from the Alexandria database"}, "values": {"infrared_active_lines": 9, "strongest_line_cm-1": null, "as_calculated_for_the_unstable_structure": {"strongest_line_cm-1": 455, "its_intensity_km_per_mol": 2454, "total_intensity_km_per_mol": 5053, "highest_polar_longitudinal_frequency_cm-1": 600, "lines": [{"frequency_cm-1": -54, "symmetry": "A2u (∥ c)", "relative_intensity": 8, "raman_active": false, "kinetic_energy": "Ba 59%, Pt 19%"}, {"frequency_cm-1": 51, "symmetry": "A1g", "relative_intensity": null, "raman_active": true, "kinetic_energy": "Ba 100%"}, {"frequency_cm-1": 104, "symmetry": "Eg", "relative_intensity": null, "raman_active": true, "kinetic_energy": "Ba 99%"}, {"frequency_cm-1": 106, "symmetry": "Eu (⊥ c)", "relative_intensity": 18, "raman_active": false, "kinetic_energy": "Ba 58%, Pt 28%"}, {"frequency_cm-1": 140, "symmetry": "A2g", "relative_intensity": null, "raman_active": false, "kinetic_energy": "O 100%"}, {"frequency_cm-1": 171, "symmetry": "Eu (⊥ c)", "relative_intensity": 2, "raman_active": false, "kinetic_energy": "Pd 50%, Pt 27%, O 23%"}, {"frequency_cm-1": 291, "symmetry": "Eg", "relative_intensity": null, "raman_active": true, "kinetic_energy": "O 99%"}, {"frequency_cm-1": 315, "symmetry": "A1u", "relative_intensity": null, "raman_active": false, "kinetic_energy": "O 100%"}, {"frequency_cm-1": 365, "symmetry": "A2u (∥ c)", "relative_intensity": 6, "raman_active": false, "kinetic_energy": "Pt 42%, Pd 38%, O 20%"}, {"frequency_cm-1": 388, "symmetry": "Eu (⊥ c)", "relative_intensity": 11, "raman_active": false, "kinetic_energy": "O 93%"}, {"frequency_cm-1": 406, "symmetry": "Eu (⊥ c)", "relative_intensity": 0, "raman_active": false, "kinetic_energy": "O 80%"}, {"frequency_cm-1": 455, "symmetry": "A2u (∥ c)", "relative_intensity": 100, "raman_active": false, "kinetic_energy": "O 70%, Pd 25%", "motion": "stretches Pt–O and Pd–O"}, {"frequency_cm-1": 456, "symmetry": "Eg", "relative_intensity": null, "raman_active": true, "kinetic_energy": "O 100%", "motion": "stretches Pd–O"}, {"frequency_cm-1": 476, "symmetry": "A1g", "relative_intensity": null, "raman_active": true, "kinetic_energy": "O 100%", "motion": "stretches Pd–O"}, {"frequency_cm-1": 530, "symmetry": "Eg", "relative_intensity": null, "raman_active": true, "kinetic_energy": "O 100%", "motion": "stretches Pt–O"}, {"frequency_cm-1": 541, "symmetry": "Eu (⊥ c)", "relative_intensity": 60, "raman_active": false, "kinetic_energy": "O 83%", "motion": "stretches Pd–O and Pt–O"}, {"frequency_cm-1": 593, "symmetry": "A2u (∥ c)", "relative_intensity": 0, "raman_active": false, "kinetic_energy": "O 85%", "motion": "stretches Pd–O and Pt–O"}, {"frequency_cm-1": 603, "symmetry": "A1g", "relative_intensity": null, "raman_active": true, "kinetic_energy": "O 100%", "motion": "stretches Pt–O"}]}}, "ground_state": {"method": "r²SCAN", "program": "dft", "energy_above_hull_meV_per_atom": 32, "magnetic_order": "none"}, "notes_on_the_results": {"notes": ["No line or strength counts as a value, since the structure is unstable.", "The Born charges, as means over directions and each element's atoms, are 2.99 for Ba, 2.57 for Pd, 2.77 for Pt and −1.88 for O. A line's dipole needn't follow from the mean Born charges, since their principal values run from 1.48 to 4.75 for Pd, from 1.42 to 5.46 for Pt and from −2.53 to −1.14 for O.", "An imaginary frequency means that in r²SCAN the crystal would distort along that vibration. Moving the atoms along the vibration at 54i cm⁻¹ would lower the space group to P3m1."]}, "run_times": {"this_property": ["r²SCAN DFPT Γ-point phonons, permittivity and Born charges with their ground state (10 atoms, 5×5×5 k-mesh, further k-points of its own for the field's response): 17 s on 16 vCPUs (Intel Xeon)."]}}